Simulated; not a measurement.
{"formula": "FrRb2PdF5", "space_group": "P4/mbm", "property": "refractive index and optical absorption", "method": {"name": "r²SCAN by independent particles, moved to HSE06's gap, without excitons, local fields, phonons or spin–orbit coupling", "program": "dft", "known_error": "In our tests on 54 crystals with direct gaps over 1.2 eV, it missed the refractive index measured below the gap by 3% on average, while Abbe numbers were about a quarter too high, and absorption near the edge was often only half the measured."}, "notes": ["If this gap lies between the filled and the empty d levels of Pd, excitations within that shell can absorb light far below it.", "The onsets share the error of HSE06's gap. We have no test on such crystals, and in our tests on nine compounds of Pd, Pt or Ir without moments, none an oxide, fluoride or chloride, HSE06 missed the measured gap by 0.3 eV on average, either way.", "Coordinates of k are in the reciprocal axes of the conventional cell.", "The remaining notes are on the crystal's structure and ground state.", "Nearly all the compounds of Fr from which the hull is built are copies of like elements' compounds, so a missing competing phase is likelier than usual.", "In our tests on compounds of Rh, Ir, Pd, Pt or Au with oxygen or a halogen, the gap in r²SCAN was typically 30 to 50% narrower than HSE06's, which may itself be too wide.", "With spin–orbit coupling a gap in r²SCAN is usually too narrow, so it needn't be nearer the real one than the gap without."], "caution": "Some of these results are doubtful; see the notes after them.", "structure": {"cell": {"a": 7.619, "c": 6.402}, "sites": [["Fr", "2a", 0, 0, 0], ["Rb", "4h", 0.176, 0.676, 0.5], ["Pd", "2d", 0, 0.5, 0], ["F", "2b", 0, 0, 0.5], ["F", "8k", 0.3717, 0.8717, 0.2181]], "relaxed_in": "r²SCAN", "starting_structure": "a guess, made by putting other elements into another crystal's structure, with its cell estimated from like compounds, by learned potentials and a fit to DFT's volumes"}, "values": {"refractive_index_at_long_wavelengths": 1.56, "electronic_permittivity": 2.44, "refractive_index_at_589_nm": 1.57, "refractive_index_at_589_nm_by_polarisation": {"across c": 1.57, "along c": 1.59}, "birefringence_at_long_wavelengths": 0.018, "birefringence_at_589_nm": 0.019, "abbe_number": 62, "onset_of_direct_absorption_at_1_per_μm_eV": 4.74, "onset_above_band_gap_eV": 0.07, "onset_of_direct_absorption_at_10_per_μm_eV": 7.29, "direct_absorption_at_589_nm_per_μm": 0, "efficiency_of_an_ideal_solar_cell_0.5_μm_thick_by_direct_absorption_percent": 0.0}, "ground_state": {"method": "r²SCAN", "program": "dft", "energy_above_hull_meV_per_atom": 0, "magnetic_order": "none"}, "notes_on_the_results": {"notes": ["Every transition is moved up by 1.90 eV, which makes the least direct gap 4.69 eV, as in HSE06. That is also its band gap, to within 0.02 eV.", "The transition across r²SCAN's least direct gap, at a point near k = (0.3, 0.3, 0.5), is forbidden or nearly so: its Kane energy 2|p|²/m is under 0.01 eV. No transition at that point up to 3.0 eV higher has a mean Kane energy of 1 eV.", "Some polarisation reaches 1 per μm at 4.74 eV, and each has done so by 4.77 eV. But they don't all reach it at once until 7.28 eV. By axis, it is first reached at 4.74 eV across c and 4.77 eV along c.", "Up to 12 eV, the mean ε₂, smoothed by 0.1 eV, has peaks of 1.7 at 7.4 eV, 7.0 at 8.3 eV and 1.4 at 10.7 eV.", "Spin–orbit coupling, which is left out, narrows the least direct gap by 0.12 eV, and may move the onsets by as much."]}, "run_times": {"this_property": ["HSE06 single point with band energies (18 atoms, 36 k-points, bands at 6 k-points): 28 s on 32 vCPUs (Intel Xeon).", "r²SCAN single point with independent-particle optics, 2 runs (18 atoms, 48 k-points): 55 s (1 k-point for the optics, 44 empty bands) and 22 min (81 empty bands, k·p interpolation between the k-points) on 4 vCPUs (Intel Xeon).", "Together these used 1.8 vCPU-hours."]}}